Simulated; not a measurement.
{"formula": "U20Si16C3", "space_group": "P6/mmm", "property": "a calculation that gave no result", "of": {"calculation": "a core-hole calculation", "settings": {"element": "U"}}, "method": {"name": "a core-hole calculation in r²SCAN, for the crystal as relaxed in r²SCAN", "program": "VASP 6.6.1"}, "notes": ["The remaining notes are on the crystal's structure and ground state.", "A partly filled 5f shell has several states in r²SCAN, and a calculation can end in one that is up to 0.1 eV per atom above the lowest, with another gap and another ranking of the magnetic orders. In our tests, r²SCAN's volumes for metals with moments on uranium ran from 4% too small to 7% too large.", "DFT can miss strong correlation in the 5f bands of uranium, so the real states at the Fermi level may be quite different.", "r²SCAN can give a metal moments that are too large, or that the real one lacks, and can choose the wrong order."], "caution": "The crystal's structure or ground state is in some doubt; see the notes after the results.", "structure": {"cell": {"a": 10.484, "c": 8.202}, "sites": [["U", "1a", 0, 0, 0], ["U", "1b", 0, 0, 0.5], ["U", "6i", 0.5, 0, 0.2813], ["U", "6l", 0.2144, 0.4288, 0], ["U", "6m", 0.2095, 0.419, 0.5], ["Si", "4h", "1/3", "2/3", 0.2533], ["Si", "12n", 0.2246, 0, 0.2488], ["C", "3f", 0.5, 0, 0]], "relaxed_in": "r²SCAN", "starting_structure": "a calculated one from the Materials Project"}, "ground_state": {"method": "r²SCAN", "program": "our DFT code", "energy_above_hull_meV_per_atom": 3, "magnetic_order": "ferrimagnetic", "kind_of_order_is_decided_in_this_method": false}, "notes_on_the_results": {"notes": ["It was stopped before it finished.", "The remaining notes are on the crystal's structure and ground state.", "The ground state's moments on uranium are the spins alone, without the orbital moments that spin–orbit coupling brings. The real moments on uranium, and their order, may be quite different, and in many such metals they vanish.", "The magnetic order is undecided, since the lowest states are too close to rank with confidence.", "In its magnetic order, a distortion strains the crystal by up to 0.4% and shifts atoms by up to 0.09 Å, which is averaged out in the structure that is given."]}, "run_times": {"this_calculation": ["VASP, r²SCAN ground state with its core levels (39 atoms, 120 k-points, spin-polarised): 5.1 h on 16 vCPUs (AMD EPYC).", "VASP, r²SCAN ΔSCF core-level binding energy from a ground state and a core-hole run (78 atoms, 3×3×3 k-mesh, spin-polarised): 12 h on 16 vCPUs (AMD EPYC).", "VASP, r²SCAN ΔSCF core-level binding energy from a ground state and a core-hole run, unfinished (78 atoms, 3×3×3 k-mesh, spin-polarised): 16 h on 16 vCPUs (AMD EPYC).", "Together these used 534 vCPU-hours."]}}